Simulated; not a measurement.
{"material": "amorphous Zn₅₉In₄₁ oxide", "family": "amorphous oxide semiconductors", "design": {"base": "Zn", "second": "In", "second_percent": 41, "third": null, "third_percent": 0, "fourth": null, "fourth_percent": 0}, "nominal_atomic_percent": {"In": 18.59, "O": 54.65, "Zn": 26.76}, "method": "One cell of this glass, which learned potentials quenched from the melt and DFT then relaxed. One cell's values scatter about the glass's. Springs kept the hot anions from pairing. So fast a quench leaves more disorder than a real glass has, and the composition may really crystallise or unmix. VASP then calculated the cells in r²SCAN+rVV10 at one k-point, without spin. A cell counts as relaxed if no force is over 0.15 eV/Å. A learned potential proposes how the ions follow a strain or a field, and directions in which it slides are pinned. That can leave one cell's modulus a fifth too high. The moduli are Voigt's averages, an upper bound. Neighbours are counted within 1.32 times the cation's usual distance to its three nearest anions, and their means are over the cations. The mean bond length averages each kind of bond's median. The formation energy is from the elements' crystals and molecules, whose runs had their own cutoff and k-meshes, with no correction. The electrons' responses are plain r²SCAN's. The spectrum is of independent electrons on a finer mesh, with the empty bands raised by HSE06's shift. Tauc's line is fitted where α is 30,000 to 200,000 per cm, and no gap is given where it ends well below the cells' lowest transitions. The index is at 633 nm, from ε∞ in a finite field, with that spectrum's dispersion.", "check_against_measurements": {"summary": "Against measurements on dense films and bulk glasses of oxides and oxynitrides, this method's mean error, and its root-mean-square error in a change, were: density 1% low and 5% (45 cases); Young's modulus 18% low and 21% (29 cases); index 1% high and 3% (34 cases); dielectric constant κ 3% low and 37% (76 cases); Tauc gap 13% low and 23% (31 cases, and 1 with no value). Over amorphous materials of all sorts, they were 1% high and 2% for 50 bond lengths, and 1% high and 13% for 53 coordination numbers. No formation energy or thermal conductivity was compared.", "properties": {"density": {"bar": "met", "least_change_taken_as_resolved": "12%"}, "Young's modulus": {"bar": "missed, with an error in a change of 21% (23% among films), against a bar of 11% and 64% for predicting no change", "least_change_taken_as_resolved": "26%"}, "refractive index": {"bar": "missed, with an error in a change of 4.1% among films, against a bar of 3.5% and 19% for predicting no change", "least_change_taken_as_resolved": "7%"}, "dielectric constant κ": {"bar": "missed, with an error in a change of 37% (45% among films), against a bar of 15% and 90% for predicting no change", "least_change_taken_as_resolved": "57%"}, "mean bond length": {"bar": "missed, with an error in a change of 2.7% among films, against a bar of 2% and 22% for predicting no change", "least_change_taken_as_resolved": "4%"}, "mean coordination number": {"bar": "missed, with an error in a change of 13% (15% among films), against a bar of 10% and 69% for predicting no change", "least_change_taken_as_resolved": "17%"}}}, "atoms_in_the_cell": {"In": 18, "O": 53, "Zn": 26}, "density_g_per_cm3": 6.122, "youngs_modulus_gpa": 99.492, "mean_coordination": 4.614, "mean_bond_length_angstrom": 2.059, "formation_energy_ev_per_atom": -1.635, "bulk_modulus_gpa": 111.618, "shear_modulus_gpa": 36.81, "failures": [], "structure_from_the_learned_potential": {"cubic_cell_side_angstrom": 10.796, "positions_angstrom": {"In": [[5.937, 1.683, 8.356], [6.421, 4.674, 9.267], [0.636, 2.367, 10.777], [0.276, 9.397, 6.656], [9.528, 3.474, 3.152], [3.211, 1.193, 6.003], [7.298, 5.376, 3.591], [4.264, 10.482, 3.475], [7.416, 7.396, 0.658], [4.073, 7.698, 10.01], [3.288, 10.421, 8.725], [6.75, 2.122, 1.407], [0.238, 8.788, 10.021], [2.504, 7.162, 7.019], [4.559, 5.383, 1.408], [1.529, 5.418, 10.433], [8.029, 7.031, 6.512], [8.526, 3.893, 6.666]], "O": [[2.576, 9.27, 10.308], [9.939, 0.295, 6.576], [7.069, 2.782, 10.118], [2.323, 0.355, 4.31], [4.779, 9.049, 4.825], [6.307, 6.281, 1.991], [2.158, 5.549, 8.42], [7.957, 5.652, 10.306], [10.691, 4.257, 9.894], [5.12, 0.643, 1.816], [0.028, 2.285, 4.209], [4.976, 3.568, 8.052], [9.586, 8.114, 5.557], [9.482, 5.853, 7.564], [3.954, 8.429, 8.024], [1.635, 8.361, 5.483], [2.612, 3.418, 4.043], [2.547, 3.43, 10.343], [9.72, 2.664, 1.198], [8.91, 4.738, 4.812], [5.003, 5.837, 10.151], [5.706, 4.359, 4.549], [7.072, 8.773, 7.194], [0.683, 7.309, 3.098], [5.936, 8.671, 10.492], [0.734, 8.075, 8.177], [7.047, 7.203, 4.651], [2.903, 6.578, 0.668], [9.057, 5.275, 2.136], [4.573, 0.884, 9.935], [7.478, 0.267, 8.661], [4.058, 6.172, 5.998], [0.089, 10.132, 0.682], [8.798, 8.313, 9.895], [4.702, 0.292, 7.235], [10.467, 1.203, 9.407], [7.288, 2.19, 6.648], [7.772, 0.326, 0.766], [1.213, 5.484, 5.736], [2.291, 2.768, 6.952], [8.56, 8.326, 2.148], [7.813, 10.753, 4.79], [1.786, 0.108, 7.393], [2.033, 1.45, 1.356], [10.461, 3.26, 7.006], [4.854, 1.459, 4.592], [0.021, 6.846, 0.078], [6.958, 5.273, 7.281], [4.881, 3.337, 1.646], [10.24, 10.102, 3.46], [2.812, 9.274, 2.472], [7.542, 2.701, 3.21], [3.789, 6.244, 3.229]], "Zn": [[8.666, 1.123, 9.987], [0.335, 1.539, 7.631], [9.275, 10.17, 1.723], [2.452, 7.377, 2.415], [5.285, 9.238, 6.626], [7.333, 9.169, 9.045], [9.121, 4.329, 0.335], [5.289, 4.693, 6.388], [3.074, 3.73, 8.44], [6.791, 1.687, 4.768], [2.888, 5.261, 4.641], [1.243, 9.432, 3.789], [4.526, 3.143, 3.631], [0.41, 4.955, 7.67], [5.819, 10.477, 0.327], [1.048, 3.454, 5.517], [0.182, 6.885, 4.911], [1.7, 1.862, 3.222], [9.466, 6.502, 9.346], [9.729, 0.69, 4.646], [7.981, 0.018, 6.762], [8.387, 8.9, 4.112], [3.754, 2.081, 0.553], [1.957, 10.301, 1.109], [10.045, 6.985, 1.937], [5.041, 7.188, 4.479]]}}, "structure_relaxed_by_dft": {"cubic_cell_side_angstrom": 10.777, "positions_angstrom": {"In": [[5.926, 1.673, 8.348], [6.426, 4.663, 9.267], [0.639, 2.337, 10.756], [0.263, 9.385, 6.616], [9.544, 3.489, 3.16], [3.213, 1.203, 5.99], [7.276, 5.321, 3.591], [4.265, 10.471, 3.472], [7.397, 7.377, 0.665], [4.04, 7.674, 9.98], [3.265, 10.41, 8.699], [6.739, 2.114, 1.431], [0.215, 8.796, 9.994], [2.494, 7.148, 7.002], [4.549, 5.373, 1.405], [1.518, 5.393, 10.436], [8.021, 6.998, 6.501], [8.544, 3.886, 6.69]], "O": [[2.556, 9.25, 10.273], [9.862, 0.26, 6.567], [7.091, 2.764, 10.121], [2.319, 0.359, 4.303], [4.798, 9.033, 4.802], [6.312, 6.232, 1.984], [2.173, 5.574, 8.437], [7.952, 5.637, 10.295], [10.667, 4.226, 9.876], [5.114, 0.648, 1.817], [0.013, 2.264, 4.227], [4.999, 3.557, 8.079], [9.562, 8.096, 5.552], [9.491, 5.822, 7.556], [3.939, 8.424, 8.001], [1.652, 8.368, 5.478], [2.532, 3.486, 3.851], [2.536, 3.408, 10.3], [9.747, 2.66, 1.228], [8.907, 4.731, 4.831], [5.011, 5.84, 10.136], [5.678, 4.317, 4.552], [7.066, 8.75, 7.175], [0.689, 7.303, 3.1], [5.904, 8.641, 10.486], [0.732, 8.093, 8.152], [7.046, 7.162, 4.638], [2.89, 6.558, 0.675], [9.06, 5.278, 2.146], [4.563, 0.875, 9.911], [7.438, 0.252, 8.651], [4.059, 6.156, 6.006], [0.099, 10.096, 0.716], [8.777, 8.293, 9.882], [4.693, 0.292, 7.216], [10.419, 1.147, 9.427], [7.292, 2.194, 6.648], [7.749, 0.326, 0.796], [1.21, 5.489, 5.732], [2.503, 2.955, 6.756], [8.533, 8.317, 2.145], [7.76, 10.746, 4.753], [1.76, 0.208, 7.385], [2.037, 1.433, 1.334], [10.495, 3.232, 7.003], [4.838, 1.477, 4.564], [0.031, 6.845, 0.07], [6.95, 5.267, 7.278], [4.89, 3.333, 1.62], [10.224, 10.081, 3.478], [2.84, 9.251, 2.467], [7.545, 2.751, 3.209], [3.804, 6.229, 3.231]], "Zn": [[8.608, 1.133, 9.984], [0.217, 1.493, 7.637], [9.259, 10.167, 1.741], [2.463, 7.357, 2.424], [5.267, 9.211, 6.615], [7.299, 9.142, 9.04], [9.111, 4.315, 0.35], [5.271, 4.656, 6.395], [3.086, 3.746, 8.416], [6.763, 1.742, 4.77], [2.892, 5.244, 4.645], [1.247, 9.408, 3.769], [4.46, 3.148, 3.603], [0.449, 4.939, 7.659], [5.798, 10.444, 0.335], [1.064, 3.452, 5.48], [0.163, 6.867, 4.898], [1.659, 1.832, 3.193], [9.463, 6.476, 9.336], [9.658, 0.697, 4.633], [7.913, 10.743, 6.736], [8.34, 8.868, 4.099], [3.758, 2.075, 0.544], [1.975, 10.267, 1.108], [10.035, 7.0, 1.927], [5.048, 7.162, 4.484]]}}, "run_times": ["melt and quench on the learned potential PET-MAD-S 1.6 (with VASP's single points, to correct its pressure), 6 runs (97 atoms): 2,494 to 6,010 s each on 16 vCPUs (AMD EPYC).", "r²SCAN+rVV10 relaxation in VASP, 6 runs (97 atoms): 1,495 to 5,202 s each on 16 vCPUs (AMD EPYC).", "r²SCAN response to a field in VASP, 4 runs (97 atoms): 2,627 to 3,800 s each on 16 vCPUs (AMD EPYC).", "r²SCAN response to a field in VASP (again, by damped steps, as the Born charges had missed their sum rule) (97 atoms): 6,763 s on 16 vCPUs (AMD EPYC).", "r²SCAN+rVV10 force constants in VASP, 4 runs (97 atoms): 1,384 to 1,816 s each on 16 vCPUs (AMD EPYC, Intel Xeon).", "r²SCAN+rVV10 elastic constants in VASP, 6 runs (97 atoms): 2,250 to 4,352 s each on 16 vCPUs (AMD EPYC, Intel Xeon).", "HSE06 levels in VASP, 4 runs (97 atoms): 227 to 464 s each on 16 vCPUs (AMD EPYC, Intel Xeon).", "r²SCAN optical spectrum in VASP, 4 runs (97 atoms): 1,301 to 2,411 s each on 16 vCPUs (AMD EPYC, Intel Xeon)."]}